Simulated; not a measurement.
{"material": "amorphous SiO₂/largely crystalline HfO₂ with an oxide layer of Tl, at 10.9×10¹⁴ cations/cm²", "family": "thinner and thicker dipole layers between amorphous silica and largely crystalline hafnia", "design": {"dopant": "Tl", "codopant": null, "share": 50, "cations": 12}, "added_cations_1e14_per_cm2": {"Tl": 10.88}, "method": "Learned potentials made this structure. NEP89 quenched the two films, and PET-MAD relaxed them, and then, with every mass set to 25 u, melted the middle of the stack at 5000 K, held it at 3200 K for 4.5 ps, cooled it to 1400 K in 9 ps and then to 100 K, and relaxed it. r²SCAN at 500 eV (PAW, Γ point, dipole correction) then relaxed it for up to 12 steps, towards 0.12 eV/Å. Atoms tagged 0 stayed where the potentials put them, and those tagged 2 moved as one body. The undoped stacks' and crystalline oxides' values were calculated beforehand in the DFT code, with the same PAW files. A threshold shift is the vacuum step of a blank, which is the same stack with a layer of HfO₂, less this stack's. The blank's layer has as many cations as this one. What HSE06 adds to the blank is taken from a blank with eight. No cell was tested for whether bonds still join the silica to the hafnia.", "check_against_measurements": "At this dose the method failed its check. With La, Al and Y, mean shifts from the blank were 0.37 V off, where predicting no shift gives 0.29, though the three came out in the measured order. From the stack with no layer, which wasn't the check's zero, they were 0.20 V off. The measured values were interpolated or scaled from other doses, and the other elements and quantities are unchecked at this one. No measured shift was compared for Tl.", "limits": "There is no silicon channel, gate metal or fixed charge, and the layer was put at the interface by hand. The potentials have no explicit long-range electrostatics. PET-MAD's energies favour large dipoles more than r²SCAN's do, so it probably exaggerates differences between layers. The slab's free faces can set its gap. The melt's height is fixed by an assumed volume for each oxide, which the added thickness mostly repeats.", "note": "This is one small glass. Its step scatters from glass to glass by 0.6 to 1.2 V, depending on the layer, so only the mean of many is a prediction. A state's shares are as the DFT code divides it among the atoms, and another division would give other shares.", "zero_of_the_shifts": "The blank only adds HfO₂ to HfO₂, which should shift nothing, yet its vacuum step lies 0.41 ± 0.05 V from that of the stack with no layer, for an unknown cause. So the zero of these shifts is unsure by about that much, and those from the blank were mostly more negative than the measured ones.", "threshold_shift_of_all_cells_V": {"mean": -1.462, "standard_error": 0.076, "cells": 119, "mean_from_the_stack_with_no_layer": -1.042}, "r2SCAN": {"vacuum_step_hafnia_less_silica_eV": -0.006, "slab_gap_eV": 2.419, "highest_filled_state_shares": {"O": 0.52, "Si": 0.0, "Hf": 0.04, "Tl": 0.44}, "lowest_empty_state_shares": {"O": 0.23, "Si": 0.01, "Hf": 0.02, "Tl": 0.75}, "threshold_shift_V": -2.316, "largest_force_left_eV_per_angstrom": 0.9, "dopants": {"Tl": {"effective_coordination_number": 2.88, "oxygen_bond_angstrom": 2.514, "share_of_its_oxygens_on_Si": 0.43, "share_of_its_oxygens_on_Hf": 0.57}}, "Si_O_Si_bridges": 46, "oxygens_on_one_Si": 4, "O_O_bonds": 0}, "structure_from_the_learned_potentials": {"cell_angstrom": [10.5, 10.5, 31.0], "elements": "O O O O O Si Si O Si Si Si Si O O O O O O Si O O O Si O Si Si O Si Si O O O O O O Si O O O O Si O O O O Si Si Si O O O Si Si Si O O O O O O O Si O O O Si O O Si Si O O Hf Hf O Hf Hf O Hf O O O O O Hf O O O O Hf O O Hf Hf Hf Hf Hf O Hf O O Hf Hf O O O O O O O O Hf O O Hf O Hf O O O O O Hf O O Hf O O O O O Hf O O O O Hf O Hf O O O Hf O Tl Tl Tl Tl O O Tl O Tl O Tl O Tl Tl Tl Tl Tl O", "tags": "111000101010110100111100010011000101110011101011010100111101110001110000212121122211121111122121111122212111222222222221211111122122211121121222111111111111111111", "positions_angstrom": [[7.391, 0.833, 10.133], [1.338, 7.835, 10.072], [9.232, 9.695, 10.823], [3.056, 2.138, 5.572], [9.836, 2.84, 7.865], [6.588, 8.017, 8.821], [9.694, 6.971, 12.644], [6.633, 6.939, 7.617], [2.833, 8.244, 9.612], [5.746, 5.693, 7.129], [5.942, 4.202, 12.647], [9.728, 3.36, 6.31], [10.088, 6.25, 11.176], [3.376, 1.75, 13.463], [7.892, 8.933, 8.667], [2.817, 0.758, 11.124], [4.562, 0.267, 6.739], [6.863, 2.815, 7.805], [6.776, 6.978, 11.831], [1.355, 2.745, 12.11], [6.759, 2.804, 12.106], [6.569, 7.326, 10.264], [1.737, 2.535, 6.406], [1.404, 1.349, 7.482], [3.181, 6.99, 6.985], [0.934, 6.269, 10.271], [0.522, 5.616, 8.814], [4.098, 9.515, 7.606], [9.761, 9.848, 12.383], [3.706, 9.568, 13.108], [2.936, 9.624, 8.757], [5.341, 8.984, 8.495], [10.031, 4.957, 6.435], [0.585, 0.282, 12.239], [1.696, 6.51, 6.584], [1.311, 1.349, 11.312], [3.819, 8.279, 10.869], [5.963, 4.206, 14.205], [3.284, 7.019, 8.619], [5.412, 4.876, 8.491], [3.795, 0.563, 12.413], [0.532, 1.711, 9.956], [6.868, 5.358, 11.91], [1.871, 3.975, 7.174], [4.472, 4.565, 11.947], [6.883, 3.196, 6.21], [3.084, 5.3, 12.356], [2.067, 2.813, 13.59], [3.531, 8.483, 6.483], [1.124, 2.512, 14.807], [0.426, 2.668, 5.45], [4.063, 8.115, 12.45], [5.512, 3.273, 8.605], [0.095, 1.511, 8.437], [3.213, 6.826, 12.98], [8.157, 7.472, 12.451], [2.118, 5.452, 11.04], [2.496, 4.411, 13.586], [6.562, 4.777, 6.08], [5.325, 0.655, 11.854], [8.792, 10.494, 13.455], [8.479, 10.216, 9.504], [9.449, 0.382, 8.339], [4.343, 6.039, 6.405], [8.344, 2.953, 5.602], [6.296, 1.655, 11.03], [5.455, 2.619, 10.042], [5.609, 7.706, 12.68], [0.892, 5.282, 7.275], [4.426, 1.811, 6.363], [4.299, 2.592, 7.786], [5.72, 2.302, 5.515], [7.453, 1.789, 25.12], [0.469, 2.726, 21.357], [2.2, 0.645, 25.54], [0.535, 8.165, 21.399], [3.952, 1.796, 25.12], [5.756, 9.426, 21.895], [6.961, 2.355, 18.013], [2.197, 5.899, 25.548], [0.449, 3.049, 23.541], [9.2, 8.338, 25.489], [5.626, 6.933, 21.443], [3.872, 4.201, 19.91], [3.913, 2.913, 21.458], [5.704, 0.645, 25.543], [6.973, 3.826, 19.551], [2.212, 6.907, 21.788], [8.428, 2.055, 16.733], [7.39, 2.865, 21.371], [0.608, 4.21, 19.987], [0.447, 5.574, 23.733], [3.947, 7.049, 25.117], [9.21, 0.239, 20.402], [9.2, 9.706, 24.011], [5.635, 5.527, 19.876], [7.475, 7.9, 21.431], [5.758, 4.158, 21.881], [9.398, 5.525, 20.064], [7.549, 6.432, 19.96], [9.197, 5.897, 25.55], [0.449, 1.792, 25.12], [5.701, 9.71, 24.015], [7.585, 9.301, 19.92], [5.699, 5.901, 25.547], [0.123, 9.367, 19.756], [9.292, 5.248, 18.085], [2.214, 4.215, 21.961], [7.452, 0.324, 23.722], [5.699, 3.087, 25.495], [9.201, 3.084, 25.503], [2.199, 9.712, 24.011], [2.196, 8.34, 25.483], [0.449, 8.3, 23.53], [7.45, 7.046, 25.12], [0.449, 0.327, 23.725], [9.199, 4.456, 24.028], [7.459, 3.046, 23.541], [5.696, 8.341, 25.489], [4.253, 9.387, 19.763], [3.95, 8.301, 23.531], [0.61, 6.736, 19.77], [2.224, 5.524, 20.372], [9.332, 6.969, 21.604], [9.184, 1.667, 21.846], [5.89, 10.486, 20.051], [5.654, 6.068, 17.975], [7.454, 8.296, 23.533], [3.949, 5.573, 23.734], [2.204, 9.408, 21.846], [3.953, 0.327, 23.727], [5.7, 4.461, 24.025], [2.202, 3.086, 25.495], [5.819, 0.675, 18.131], [9.034, 4.181, 21.644], [7.617, 1.391, 19.84], [0.448, 7.048, 25.117], [0.007, 1.614, 19.68], [3.916, 8.174, 21.377], [9.198, 0.64, 25.541], [9.248, 9.443, 21.954], [7.452, 5.573, 23.733], [2.197, 4.459, 24.024], [3.952, 3.049, 23.538], [4.13, 7.959, 17.622], [9.601, 8.099, 17.941], [8.611, 4.261, 10.057], [7.532, 5.735, 16.538], [3.732, 6.764, 19.748], [5.556, 3.107, 16.92], [1.093, 6.146, 15.591], [9.988, 5.945, 13.812], [0.199, 3.294, 17.609], [10.441, 8.402, 12.808], [2.074, 0.341, 19.171], [5.468, 1.649, 21.148], [4.346, 4.83, 16.105], [6.917, 0.975, 14.745], [9.005, 3.629, 14.237], [10.381, 0.527, 15.644], [3.993, 1.264, 16.602], [2.285, 1.786, 21.171]]}, "structure_after_r2SCAN": {"cell_angstrom": [10.5, 10.5, 31.0], "elements": "O O O O O Si Si O Si Si Si Si O O O O O O Si O O O Si O Si Si O Si Si O O O O O O Si O O O O Si O O O O Si Si Si O O O Si Si Si O O O O O O O Si O O O Si O O Si Si O O Hf Hf O Hf Hf O Hf O O O O O Hf O O O O Hf O O Hf Hf Hf Hf Hf O Hf O O Hf Hf O O O O O O O O Hf O O Hf O Hf O O O O O Hf O O Hf O O O O O Hf O O O O Hf O Hf O O O Hf O Tl Tl Tl Tl O O Tl O Tl O Tl O Tl Tl Tl Tl Tl O", "tags": "111000101010110100111100010011000101110011101011010100111101110001110000212121122211121111122121111122212111222222222221211111122122211121121222111111111111111111", "positions_angstrom": [[7.457, 0.824, 10.195], [1.325, 7.838, 10.056], [9.311, 9.644, 10.788], [3.056, 2.138, 5.572], [9.836, 2.84, 7.865], [6.588, 8.017, 8.821], [9.632, 6.93, 12.616], [6.633, 6.939, 7.617], [2.822, 8.237, 9.607], [5.746, 5.693, 7.129], [5.904, 4.229, 12.625], [9.728, 3.36, 6.31], [10.0, 6.322, 11.115], [3.473, 1.718, 13.502], [7.892, 8.933, 8.667], [2.994, 0.753, 11.102], [4.562, 0.267, 6.739], [6.863, 2.815, 7.805], [6.774, 6.987, 11.827], [1.479, 2.617, 12.101], [6.71, 2.825, 12.142], [6.553, 7.366, 10.28], [1.737, 2.535, 6.406], [1.404, 1.349, 7.482], [3.181, 6.99, 6.985], [0.86, 6.284, 10.255], [0.522, 5.616, 8.814], [4.098, 9.515, 7.606], [9.918, 9.765, 12.303], [3.743, 9.556, 13.128], [2.936, 9.624, 8.757], [5.341, 8.984, 8.495], [10.031, 4.957, 6.435], [0.793, 0.091, 12.106], [1.696, 6.51, 6.584], [1.463, 1.25, 11.25], [3.793, 8.282, 10.877], [5.844, 4.223, 14.201], [3.284, 7.019, 8.619], [5.412, 4.876, 8.491], [3.907, 0.541, 12.438], [0.63, 1.624, 9.942], [6.866, 5.38, 11.965], [1.871, 3.975, 7.174], [4.45, 4.602, 11.897], [6.883, 3.196, 6.21], [3.05, 5.304, 12.348], [2.163, 2.754, 13.586], [3.531, 8.483, 6.483], [1.161, 2.483, 14.773], [0.426, 2.668, 5.45], [4.051, 8.101, 12.452], [5.512, 3.273, 8.605], [0.095, 1.511, 8.437], [3.204, 6.815, 12.977], [8.123, 7.534, 12.493], [2.014, 5.45, 11.09], [2.538, 4.36, 13.575], [6.562, 4.777, 6.08], [5.436, 0.619, 11.907], [9.029, 10.522, 13.384], [8.499, 10.204, 9.509], [9.449, 0.382, 8.339], [4.343, 6.039, 6.405], [8.344, 2.953, 5.602], [6.334, 1.66, 11.044], [5.475, 2.573, 10.032], [5.596, 7.694, 12.686], [0.892, 5.282, 7.275], [4.426, 1.811, 6.363], [4.299, 2.592, 7.786], [5.72, 2.302, 5.515], [8.126, 1.16, 25.23], [1.118, 2.1, 21.473], [2.873, 0.016, 25.65], [1.204, 7.537, 21.521], [4.625, 1.167, 25.23], [6.411, 8.814, 21.997], [7.606, 1.807, 18.093], [2.87, 5.27, 25.658], [1.122, 2.42, 23.651], [9.873, 7.71, 25.599], [6.313, 6.313, 21.585], [4.54, 3.56, 20.024], [4.583, 2.276, 21.592], [6.377, 0.016, 25.653], [7.538, 3.195, 19.672], [2.857, 6.271, 21.898], [9.034, 1.232, 16.901], [8.044, 2.224, 21.479], [1.282, 3.589, 20.106], [1.12, 4.945, 23.843], [4.62, 6.42, 25.228], [9.86, -0.395, 20.487], [9.873, 9.078, 24.121], [6.278, 4.894, 20.073], [8.152, 7.294, 21.528], [6.418, 3.556, 21.985], [10.064, 4.891, 20.15], [8.202, 5.822, 20.017], [9.87, 5.268, 25.661], [1.122, 1.163, 25.231], [6.374, 9.081, 24.125], [8.22, 8.704, 20.026], [6.372, 5.272, 25.657], [0.839, 8.767, 19.879], [9.801, 4.37, 18.234], [2.898, 3.58, 22.071], [8.125, -0.305, 23.833], [6.372, 2.458, 25.605], [9.874, 2.455, 25.613], [2.872, 9.084, 24.121], [2.869, 7.711, 25.594], [1.122, 7.671, 23.641], [8.123, 6.417, 25.23], [1.122, -0.302, 23.835], [9.872, 3.827, 24.138], [8.132, 2.418, 23.652], [6.369, 7.712, 25.6], [4.923, 8.771, 19.87], [4.623, 7.672, 23.642], [1.294, 6.111, 19.821], [2.898, 4.88, 20.492], [9.999, 6.34, 21.678], [9.83, 1.024, 21.933], [6.553, 9.893, 20.181], [6.224, 5.413, 18.1], [8.127, 7.667, 23.643], [4.622, 4.944, 23.845], [2.884, 8.778, 21.95], [4.626, -0.302, 23.837], [6.373, 3.832, 24.135], [2.874, 2.458, 25.605], [6.259, 0.303, 18.34], [9.698, 3.55, 21.706], [8.277, 0.777, 19.907], [1.121, 6.419, 25.227], [0.679, 0.986, 19.792], [4.582, 7.555, 21.507], [9.871, 0.011, 25.651], [9.915, 8.819, 22.042], [8.125, 4.944, 23.844], [2.87, 3.831, 24.134], [4.624, 2.42, 23.648], [4.835, 7.372, 17.801], [11.516, 7.574, 17.834], [9.447, 3.648, 11.954], [8.291, 6.068, 17.19], [4.408, 6.136, 19.894], [6.449, 2.579, 16.67], [0.824, 5.043, 15.473], [9.795, 5.75, 13.656], [0.867, 2.587, 17.78], [10.456, 8.303, 12.838], [2.81, -0.206, 19.32], [6.161, 1.019, 21.33], [4.699, 4.216, 16.461], [7.49, -0.622, 15.039], [7.979, 3.202, 15.123], [10.896, 0.234, 15.543], [4.647, 0.708, 16.581], [2.954, 1.158, 21.287]]}, "run_times": ["melt and quench of 2 cells with the learned potential PET-MAD, 64 runs (162 atoms): 2,665 to 5,609 s each on 4 vCPUs (AMD EPYC, Intel Xeon).", "r²SCAN relaxation, 119 runs (162 atoms): 107 to 829 s each on 16 vCPUs (AMD EPYC, Intel Xeon).", "HSE06 single point, 4 runs (162 atoms): 426 to 900 s each on 16 vCPUs (AMD EPYC, Intel Xeon)."]}